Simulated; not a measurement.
{"formula": "Li2PbSiSe2S2", "space_group": "C2", "property": "Bader charges", "method": {"name": "r²SCAN, with Bader's analysis of the density", "program": "our DFT code", "known_error": "In our tests on over 100 crystals, our DFT code's and VASP's mean charges of an element differed by 0.01 e in the median, and by about 0.3 e at most, in perchlorates, where our DFT code's match a calculation with all the electrons."}, "notes": ["A Bader charge is not an oxidation state: in a salt it's usually smaller, and in an alloy it also counts how the atoms share the space.", "Our own script averages the atoms' charges, and gives any maximum of the density on a bond between two like atoms of a non-metal or metalloid to those atoms.", "The values leave out spin–orbit coupling.", "The remaining notes are on the crystal's structure and ground state.", "The gap in r²SCAN is typically 20 to 30% too narrow, by our tests.", "With spin–orbit coupling a gap in r²SCAN is usually too narrow, so it needn't be nearer the real one than the gap without."], "values": {"mean_charges_e": {"Li": 0.89, "Pb": 1.09, "Si": 2.49, "Se": -1.27, "S": -1.41}, "mean_basin_volumes_Å3": {"Li": 3.9, "Pb": 26.0, "Si": 6.7, "Se": 35.9, "S": 32.4}}, "structure": {"cell": {"a": 10.319, "b": 6.629, "c": 6.603, "beta": 128.38}, "sites": [["Li", "4c", 0.2506, 0, 0.2668], ["Pb", "2a", 0, 0.474, 0], ["Si", "2b", 0, 0.0209, 0.5], ["Se", "4c", 0.16, 0.8164, 0.8514], ["S", "4c", 0.1504, 0.2028, 0.4545]], "relaxed_in": "r²SCAN", "starting_structure": "a calculated one from the Open Quantum Materials Database"}, "ground_state": {"method": "r²SCAN", "program": "our DFT code", "energy_above_hull_meV_per_atom": 21, "magnetic_order": "none"}, "run_times": {"this_property": ["Our DFT code, r²SCAN single point with Bader charges (8 atoms, 6×6×6 k-mesh): 34 s on 4 vCPUs (Intel Xeon)."]}}